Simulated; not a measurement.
{"step": "CH2CCH* → CHCCH* + H*", "face": "TaSi₂(10-12)", "about": "Part of a network of reactions for the thermal atomic layer deposition of TaSi2 on itself. The slab was cut from the crystal at rev-vdW-DF2's lattice (a = 4.800, c = 6.586 Å), and is 7.6 Å thick, with its lowest 52% of atoms held and Si outermost. In rev-vdW-DF2 it had the lowest surface energy of 24 endings of 6 low-index faces that aren't polar, each in its smallest cell, at chemical potentials midway between those of the film's equilibria with its two neighbouring solids. In rev-vdW-DF2's tests of this slab with Cl, CO and an adatom, a finer k-mesh than the energies' moved an energy of adsorption by up to 0.009 eV (0.6%), a wider cell (where the site was the same) by 0.01 eV (0.7%), and more held layers by 0.06 eV (3.8%), where the percentages are of those energies' mean size.", "method": "Plane-wave PAW DFT in our DFT code. rev-vdW-DF2 made the structures and vibrations, from starts that learned potentials proposed, and r²SCAN+rVV10, optB88-vdW and RPBE are single points on those structures. optB88-vdW is close kin to rev-vdW-DF2, so their agreement shows little, and RPBE has no dispersion, so it binds large fragments too weakly. A star marks what is adsorbed. Each fragment is alone in its cell on a clean face, where a film that grows is crowded and rough. Energies are electronic, with no zero-point energy unless they say so. The slab is Ta27Si60, with its lowest 45 atoms held, in a cell of 1.53 nm² by 22.5 Å, with a dipole correction. Its k-mesh is 2×2 shifted for structures and 3×3 shifted for energies, which are extrapolated from a Gaussian smearing of 0.2 eV. Each energy had a search for lower electronic states. rev-vdW-DF2's also tested for a magnet, and the other methods have spin only where it found one. Wavenumbers are with the slab held still, so by the reduced mass the stretch of a bond to one of its atoms is too low, by up to about half where that atom is much the lighter. Reactants and products are each at their lowest found, and apart, from runs that aren't among those timed here. Atoms count as bonded within 1.22 times the sum of their covalent radii plus 0.1 Å, and hollows of different stacking aren't told apart.", "search": "The learned potential PET-MAD began 18 scans and 40 guesses with the bonds half made, and refined the lowest, which it also tried at 24 other places. Another learned potential climbed from 32 copies of the lowest tops. DFT tried 2 of the lowest paths, and a lower one may exist. Moves between sites and conformers are taken to be faster than the step. One calculator jumped between all these structures, which is the likely cause of any warning on its trajectory's energy.", "known_errors": ["Against 15 barriers of small molecules on Ru, Rh, Ir and NiAl, derived from measurements (three are those of functionals that match molecular beams, one of them RPBE), the mean absolute error was 0.41 eV (46% of the mean size) in rev-vdW-DF2, 0.50 (55%) in r²SCAN+rVV10, 0.35 (39%) in optB88-vdW and 0.16 (18%) in RPBE. On average rev-vdW-DF2 put the 7 from the gas 0.56 eV (77%) too low, the 5 splittings on the surface 0.29 eV (31%) too low and the 3 recombinations 0.28 eV (22%) too high. In rev-vdW-DF2, 29 differences between them of over 0.2 eV (0.87 on average) were 58% off, and 86% had the right sign. So rev-vdW-DF2 missed our pass mark (0.2 eV and 25%, with differences under 50% off and 85% right in sign). RPBE met it. Trends between faces are barely tested. No measured case had a halogen, a precursor or a large ligand, or was on Mo or a silicide.", "A random 162 steps were searched again on PET-MAD alone, about three times as hard and from another seed. In rev-vdW-DF2 its top was over 0.1 eV lower (about 14% of a typical barrier) in 24, and that much higher in 11. Only 10 of the lower ones were converged saddles that lead to the products, and those were at most 0.5 eV lower.", "As a test of the program alone, VASP made r²SCAN+rVV10 single points on the same structures for 1099 steps of smaller fragments without spin. Its barriers differed from our DFT code's by a mean 0.004 eV (0.6% of their mean size), and by at most 0.03."], "outcome": "The top is a saddle that was converged on DFT's forces, with a negative curvature along its mode. DFT relaxations from its two sides gave the structures before and after it. Those could stop at 0.05 eV/Å, so either may be a shelf and no true minimum.", "top_above_the_reactants_eV": {"rev-vdW-DF2": 0.77, "r²SCAN+rVV10": 0.89, "optB88-vdW": 0.85, "RPBE": 0.87, "range": "0.12 eV, 14% of their mean size (0.12 eV without RPBE)"}, "reaction_energy_eV": {"rev-vdW-DF2": -0.12, "r²SCAN+rVV10": -0.12, "optB88-vdW": -0.11, "RPBE": -0.05, "range": "0.07 eV, of values near zero (0.01 eV without RPBE)", "signs": "agree"}, "rates": {"about": "By transition-state theory, at kT/h over the highest in free energy of the top and the two sides, with no tunnelling, diffusion or count of equivalent paths. Where two fragments meet, a constant is per site, and is to be multiplied by both coverages. The adsorbate's atoms vibrate harmonically on a rigid slab, with imaginary modes and those under 50 cm⁻¹ raised to that, which understates the entropy of what is loosely bound.", "°C": [200, 300, 400], "forward": {"rev-vdW-DF2_zero_point_change_to_the_top_eV": -0.16, "rev-vdW-DF2_prefactor_over_the_top_at_300_°C_per_s": "6.6e+12", "log10_rate_constant_per_s": {"rev-vdW-DF2": [6.3, 7.5, 8.4], "r²SCAN+rVV10": [5.0, 6.4, 7.4], "optB88-vdW": [5.4, 6.7, 7.7], "RPBE": [5.2, 6.6, 7.6], "range": [1.3, 1.1, 1.0], "range_without_RPBE": [1.3, 1.1, 1.0]}}, "backward": {"rev-vdW-DF2_zero_point_change_to_the_top_eV": -0.05, "rev-vdW-DF2_prefactor_over_the_top_at_300_°C_per_s": "7.8e+12", "log10_rate_constant_per_s": {"rev-vdW-DF2": [4.0, 5.6, 6.7], "r²SCAN+rVV10": [2.6, 4.4, 5.7], "optB88-vdW": [3.2, 4.9, 6.2], "RPBE": [3.5, 5.2, 6.4], "range": [1.4, 1.2, 1.0], "range_without_RPBE": [1.4, 1.2, 1.0]}}}, "in_rev-vdW-DF2": {"apart": {"CH2CCH*": "C to 1 Si and 1 Ta; C to 2 Ta; C to 1 Si", "CHCCH*": "C to 1 Si and 1 Ta (×2); C to 2 Ta", "H*": "H to 1 Si and 1 Ta"}, "along_the_path": {"before": {"eV_against_the_top_on_the_structures_mesh": -0.77, "parting_C4–H5_Å": 1.1, "bonded": "C to 1 Si and 1 Ta; C to 2 Ta; C to 1 Si"}, "top": {"eV_against_the_top_on_the_structures_mesh": 0.0, "parting_C4–H5_Å": 1.72, "bonded": "C to 1 Si and 1 Ta (×2); C to 2 Ta; H to 1 Ta"}, "after": {"eV_against_the_top_on_the_structures_mesh": -0.25, "parting_C4–H5_Å": 2.32, "bonded": "C to 1 Si and 1 Ta (×2); C to 2 Ta; H to 2 Ta"}}, "at_the_top": {"bonds_to_the_slab_Å": {"C1–Si(s)": [1.9], "C1–Ta(s)": [2.37], "C3–Ta(s)": [2.19, 2.33], "C4–Si(s)": [1.92], "C4–Ta(s)": [2.42], "H5–Ta(s)": [1.91]}, "own_bonds_Å": {"C1–H2": 1.1, "C1–C3": 1.41, "C3–C4": 1.44, "C4–H6": 1.1}, "bader_charge_e": -2.27, "bader_charges_e": {"C1": -0.88, "H2": 0.05, "C3": -0.52, "C4": -0.77, "H5": -0.21, "H6": 0.06}, "work_function_eV": {"clean": 4.94, "with_it": 4.66}, "d_band_centre_of_the_bonded_atoms_when_clean_eV": 0.59, "largest_move_of_a_slab_atom_Å": 0.66, "wavenumbers_cm-1": "982i 297 334 364 412 439 530 590 637 787 885 933 1053 1129 1338 1413 2974 2986", "structure_Å": "C1 0.00 0.00 0.40; H2 -0.60 0.10 1.32; C3 0.73 -1.19 0.17; C4 0.74 -2.51 0.75; H5 2.05 -3.48 0.20; H6 1.06 -2.69 1.78; Ta(s) -0.75 -0.99 -1.62; Si(s) 0.24 1.58 -0.63; Ta(s) 2.23 -2.12 -1.13; Si(s) -0.69 -3.44 -0.12"}}, "doubts": ["Some of these results are doubtful; see the notes after them."], "notes_on_the_results": {"doubts": ["CH2CCH* moves an atom of the slab by 0.88 Å, so it doesn't simply lie on the face as that was cut.", "CHCCH* moves an atom of the slab by 1.07 Å, so it doesn't simply lie on the face as that was cut."]}, "run_times": ["a search for a fragment's poses with the learned potential PET-MAD (93 atoms): 650 s on 16 vCPUs (AMD EPYC).", "a search for a step's saddles with the learned potential PET-MAD (93 atoms): 409 s on 16 vCPUs (AMD EPYC).", "rev-vdW-DF2 search for a saddle and its ends in our DFT code, with the learned potential PET-MAD choosing the steps (93 atoms): 1,634 s on 16 vCPUs (Intel Xeon).", "rev-vdW-DF2 relaxation of a slab in our DFT code (87 atoms): 36 s on 16 vCPUs (AMD EPYC).", "rev-vdW-DF2 single point on a slab in our DFT code, with a search for lower electronic states, 3 runs (87 to 93 atoms): 24 to 409 s each on 16 vCPUs (AMD EPYC, Intel Xeon).", "r²SCAN+rVV10 single point on a slab in our DFT code, with a search for lower electronic states, 2 runs (87 to 93 atoms): 109 to 220 s each on 16 vCPUs (AMD EPYC).", "optB88-vdW single point on a slab in our DFT code, with a search for lower electronic states, 2 runs (87 to 93 atoms): 45 to 102 s each on 16 vCPUs (AMD EPYC, Intel Xeon).", "RPBE single point on a slab in our DFT code, with a search for lower electronic states, 2 runs (87 to 93 atoms): 39 to 49 s each on 16 vCPUs (AMD EPYC).", "searches for saddles and their ends with a learned potential, and not DFT (93 atoms): 8 s on one shared H100.", "rev-vdW-DF2 force constants of an adsorbate by finite differences in our DFT code (93 atoms): 581 s on 16 vCPUs (AMD EPYC)."]}